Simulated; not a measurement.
{"formula": "CaAl2Ge2O8", "space_group": "P-3", "property": "spin–orbit splittings at the band edges", "method": {"name": "r²SCAN with spin–orbit coupling", "program": "dft", "known_error": "In our tests on 11 semiconductors with no atom heavier than tellurium, r²SCAN's split-off energies were typically 5% under the measured ones (in Carrier and Wei, arXiv:cond-mat/0403409), while its gaps are usually too narrow, and its spin splittings have had only one test against measurement (Sakano et al., arXiv:1205.3005)."}, "notes": ["The bands, and so the gap, were made self-consistent with spin–orbit coupling, with no atom moved.", "The crystal has an inversion, which with time reversal keeps every level twofold, so no band's spins are split.", "Coordinates of k are in the reciprocal axes of the conventional cell.", "The remaining notes are on the crystal's structure and ground state.", "The gap in r²SCAN is typically 20 to 30% too narrow, by our tests."], "structure": {"cell": {"a": 5.232, "c": 7.496}, "sites": [["Ca", "1a", 0, 0, 0], ["Al", "2d", "1/3", "2/3", 0.2737], ["Ge", "2d", "1/3", "2/3", 0.727], ["O", "2d", "1/3", "2/3", 0.5005], ["O", "6g", 0.0009, 0.3747, 0.8121]], "relaxed_in": "r²SCAN", "starting_structure": "a calculated one, made by putting other elements into a structure from the Materials Project or the Crystallography Open Database and relaxing it with the learned potential PET-OMat"}, "values": {"r²SCAN_gap_without_the_coupling_eV": 4.5, "r²SCAN_gap_with_the_coupling_eV": 4.5, "valence_top_at": "near k = (0.67, −0.33, 0.46)", "conduction_bottom_at": "Γ", "valence_spin_splitting_meV": 0, "valence_spin_splitting_coefficient_α_eV_Å": 0, "conduction_spin_splitting_meV": 0, "conduction_spin_splitting_coefficient_α_eV_Å": 0}, "ground_state": {"method": "r²SCAN", "program": "dft", "energy_above_hull_meV_per_atom": 42, "magnetic_order": "none"}, "notes_on_the_results": {"notes": ["Without the coupling, neither edge is a threefold level that lies clear of the other bands, so no split-off energy is given."]}, "run_times": {"this_property": ["r²SCAN+SOC single point with band energies (13 atoms, 48 k-points, with a search for the band edges over many further k-points): 11 s on 16 vCPUs (AMD EPYC)."]}}